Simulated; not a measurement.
{"guest": "Sn", "face": "CoSi₂(110)", "about": "Sn in place of Co, from the face inwards. That bears on whether it gathers at the face of a growing film of CoSi2, or is buried in it. The face was cut from the crystal with a = 5.35 Å, with Co and Si outermost.", "method": "Plane-wave PAW DFT in VASP 6.6.1, with its usual datasets at 450 eV. rev-vdW-DF2 made the structures, from the proposals of the learned potential PET-MAD. RPBE, BEEF-vdW and r²SCAN+rVV10 are single points on those, with all lengths scaled to each one's own lattice. The face is an ideal one, in a small cell with no other defect, and energies are electronic unless they say otherwise. The slab is Co24Si48, 9.5 Å thick with its lowest 24 atoms held, in a cell of 0.81 nm² by 23 Å. Its k-mesh is 2×2 shifted for structures and 4×4 shifted for energies, which are extrapolated from a Gaussian smearing of 0.2 eV, and have a dipole correction. The slab's runs have no spin, and each state was tested for a magnet from one start in rev-vdW-DF2. Against rev-vdW-DF2's, lengths are +0.7% in RPBE, +0.2% in BEEF-vdW, -0.7% in r²SCAN+rVV10. The guest is counted from solid α-Sn, and the atom that it replaces from ferromagnetic solid Co, which needn't be in equilibrium with this compound.", "search": "One Co atom was replaced in each of 3 of its planes. At each site, PET-MAD relaxed 32 starts up to 1.5 Å off the site, and DFT the lowest one or two that stayed within 2.4 Å of it and left the other atoms on theirs. Any structure in which whole planes of the film had slid was set aside, even if lower, since these values are for the unfaulted film. The guest may be lower between the atoms, on top of the face, or where a neighbour has filled the site, none of which is sought here, and nor is any barrier.", "known_errors": ["Our check against measurements, mostly quoted ones, had only lone atoms in pure metals, with no halogen and only two on a lattice site. It added the interstitials' zero-point energies. For the deepest H's energy against the enthalpy of solution in the bulk, in 14 cases (H), rev-vdW-DF2 was off by a mean 0.11 eV (24% of their mean size), and by 21% in the changes between them, which met our mark. The first figure is 42% in RPBE, 52% in BEEF-vdW and 23% in r²SCAN+rVV10. For the face's state against the deepest, beside the enthalpy of segregation, in 15 cases (C, S, Si and H), rev-vdW-DF2 was off by a mean 0.29 eV (23% of their mean size), and by 56% in the changes between them, which missed our mark. The first figure is 25% in RPBE, 25% in BEEF-vdW and 30% in r²SCAN+rVV10. Those on a lattice site were off by 0.70 eV (50%) and 0.75 eV (79%), against measurements that we had marked beforehand as weak.", "In random samples, the differences between a case's states and tops moved by a mean 0.01 eV (1% of their mean size) and at most 0.10 eV, in 174 cases, with two more k-points each way in rev-vdW-DF2. Lone atoms' formation energies then moved by a mean 0.01 eV (1% of their mean size) and at most 0.14 eV, in 171 cases. The Bader charges' grid wasn't tested.", "Our DFT code, a second code with its own datasets, differed on the energies between states and tops by a mean 0.02 eV (1% of their mean size) and at most 0.14 eV, in 122 cases, and in r²SCAN+rVV10 by a mean 0.02 eV (1% of their mean size) and at most 0.15 eV, in 122 cases. It didn't repeat the formation energies.", "On lattice sites, a larger slab moved those differences in rev-vdW-DF2 by a mean 0.11 eV (13% of their mean size) and at most 0.53 eV, in 18 cases, and the formation energies by a mean 0.09 eV (5% of their mean size) and at most 0.59 eV, in 20 cases.", "Between the atoms, a larger slab moved those differences in rev-vdW-DF2 by a mean 0.08 eV (4% of their mean size) and at most 0.37 eV, in 9 cases, and the formation energies by a mean 0.05 eV (4% of their mean size) and at most 0.20 eV, in 9 cases.", "With three times the starts, on the same potential, 1 of 119 states and 1 of 15 tops were new or over 0.05 eV lower."], "sites": [{"site_under_the_outermost_atoms_Å": 0.0, "the_guest_lies": "beside or over the vacancy, rather than in it", "formation_energy_eV": {"rev-vdW-DF2": 0.43, "RPBE": 0.6, "BEEF-vdW": 0.51, "r²SCAN+rVV10": 0.35, "range": "0.25 eV, 53% of their mean size", "signs": "agree"}, "energy_over_that_at_3.8_Å_eV": {"rev-vdW-DF2": -3.4, "RPBE": -3.18, "BEEF-vdW": -3.34, "r²SCAN+rVV10": -3.53, "range": "0.35 eV, 10% of their mean size", "signs": "agree"}, "in_rev-vdW-DF2": {"move_off_the_site_Å": 1.02, "height_over_the_clean_face's_outermost_atoms_Å": 1.02, "nearest_neighbours_Å": {"Si": [2.81, 2.81, 2.81, 2.81, 3.07, 3.07]}, "bader_charge_e": 0.25, "largest_move_of_a_film_atom_Å": 0.36, "it_and_its_neighbours_Å": "Sn 0.00 0.00 1.02; Si -0.84 2.51 0.07; Si -2.64 -0.05 0.07; Si 2.64 0.04 0.08; Si 0.84 -2.51 0.07; Si 0.75 1.06 -1.76; Si -0.75 -1.07 -1.76"}}, {"site_under_the_outermost_atoms_Å": 1.9, "outcome": "No minimum was found with the guest on that site. DFT's starts ended 2 with one of the film's atoms moved by over 1.5 Å."}, {"site_under_the_outermost_atoms_Å": 3.8, "the_guest_lies": "in the site", "formation_energy_eV": {"rev-vdW-DF2": 3.83, "RPBE": 3.78, "BEEF-vdW": 3.85, "r²SCAN+rVV10": 3.88, "range": "0.10 eV, 3% of their mean size", "signs": "agree"}, "in_rev-vdW-DF2": {"move_off_the_site_Å": 0.3, "height_over_the_clean_face's_outermost_atoms_Å": -3.49, "nearest_neighbours_Å": {"Si": [2.65, 2.65, 2.65, 2.65, 2.68, 2.68, 2.74, 2.74]}, "bader_charge_e": -0.07, "largest_move_of_a_film_atom_Å": 0.64, "it_and_its_neighbours_Å": "Sn 0.00 0.00 -3.49; Si -0.89 2.48 -3.76; Si 0.89 -2.49 -3.76; Si 2.64 -0.01 -3.76; Si -2.64 0.01 -3.76; Si 0.85 1.19 -1.24; Si -0.85 -1.20 -1.24; Si -0.84 -1.18 -5.82; Si 0.84 1.18 -5.82"}}], "run_times": ["rev-vdW-DF2 single points on a crystal at several volumes in VASP, 3 runs (2 to 3 atoms): 390 to 444 s each on 16 vCPUs (AMD EPYC).", "RPBE single points on a crystal at several volumes in VASP, 3 runs (2 to 3 atoms): 37 to 76 s each on 16 vCPUs (AMD EPYC, Intel Xeon).", "BEEF-vdW single points on a crystal at several volumes in VASP, 3 runs (2 to 3 atoms): 399 to 445 s each on 16 vCPUs (AMD EPYC, Intel Xeon).", "r²SCAN+rVV10 single points on a crystal at several volumes in VASP, 3 runs (2 to 3 atoms): 148 to 303 s each on 16 vCPUs (AMD EPYC).", "a search with the learned potential PET-MAD, 4 runs (72 atoms): 59 to 97 s each on 16 vCPUs (AMD EPYC, Intel Xeon).", "rev-vdW-DF2 relaxation of a slab in VASP, with the learned potential PET-MAD choosing the steps, 6 runs (72 atoms): 292 to 925 s each on 16 vCPUs (AMD EPYC).", "rev-vdW-DF2 single point on a slab in VASP, with Bader's charges by critic2, 3 runs (72 atoms): 518 to 645 s each on 16 vCPUs (AMD EPYC, Intel Xeon).", "RPBE, BEEF-vdW and r²SCAN+rVV10 single points on a slab in VASP, 3 runs (72 atoms): 2,108 to 3,987 s each on 16 vCPUs (AMD EPYC).", "rev-vdW-DF2 test for spin in VASP, 3 runs (72 atoms): 630 to 1,066 s each on 16 vCPUs (AMD EPYC)."]}